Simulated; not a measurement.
{"formula": "AgIn2", "space_group": "Fm-3m", "property": "Bader charges", "method": {"name": "r²SCAN, with Bader's analysis of the density", "program": "our DFT code", "known_error": "In our tests on over 100 crystals, our DFT code's and VASP's mean charges of an element differed by 0.01 e in the median, and by about 0.3 e at most, in perchlorates, where our DFT code's match a calculation with all the electrons."}, "notes": ["A Bader charge is not an oxidation state: in a salt it's usually smaller, and in an alloy it also counts how the atoms share the space.", "Our own script averages the atoms' charges, and gives any maximum of the density on a bond between two like atoms of a non-metal or metalloid to those atoms.", "Electrons between the atoms, as in an electride, count as an atom's unless the density has a maximum there."], "values": {"mean_charges_e": {"Ag": -0.58, "In": 0.29}, "mean_basin_volumes_Å3": {"Ag": 22.6, "In": 24.9}}, "structure": {"cell": {"a": 6.616}, "sites": [["Ag", "4a", 0, 0, 0], ["In", "8c", 0.25, 0.25, 0.25]], "relaxed_in": "r²SCAN", "starting_structure": "a calculated one from the Alexandria database"}, "ground_state": {"method": "r²SCAN", "program": "our DFT code", "energy_above_hull_meV_per_atom": 0, "magnetic_order": "none"}, "run_times": {"this_property": ["Our DFT code, r²SCAN single point with Bader charges (3 atoms, 14×14×14 k-mesh): 9 s on 4 vCPUs (Intel Xeon)."]}}